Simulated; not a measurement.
{"formula": "SrTiO3", "space_group": "Pm-3m", "property": "a dopant's or impurity's charge states, levels and formation energy", "of": {"defect": "interstitial B"}, "series": ["Guests between the atoms in SrTiO3 (Pm-3m)", "B between the atoms in different crystals"], "results": {"r²SCAN": {"method": {"name": "r²SCAN supercell at one k-point, searched from several starting structures in PBEsol, corrected for its size, and set against HSE06's band edges, with the energies of the states that are stable or nearly so from a larger supercell of 130 atoms", "program": "VASP 6.6.1 for the supercells and the alignment of the band edges, and our DFT code for the host's permittivities, gap in HSE06 and competing phases, with our own scripts for the search, the relaxations and the size correction", "known_error": "As it's run here, against 10 measured levels of interstitials (all in Si or Ge), this method was 0.08 eV off on average, or 7% of the gap (18% at worst), where guessing mid-gap is 27% off. Any that it didn't find in the gap (2) count as at its edge. That passed our mark. The tests of the method as it's run here weren't blind: the calculation, and our rules for which values count, were refined after results on those cases had been seen, though nothing was fitted to them. Formation energies were checked only for 8 interstitial 3d metals in Si, and were 0.43 eV (16%) from measured ones on average, and mostly too low.", "formation_energies": "They are VASP's, all lowered by 0.21 eV, which is our DFT code's difference from it on single points at a charge of +3, each with its own elements. That is because VASP's PAW files here are lighter."}, "values": {"host_band_gap_in_HSE06_eV": 3.33, "stable_charges": [3, 2, 1, 0], "transition_levels": [{"charges": "+3/+2", "rests_on": "a hydrogen-like model with r²SCAN's band mass", "above_valence_band_eV": 3.32, "below_conduction_band_eV": 0.01, "kind": "shallow donor"}, {"charges": "+2/+1", "rests_on": "a hydrogen-like model with r²SCAN's band mass", "above_valence_band_eV": 3.33, "below_conduction_band_eV": 0.0, "kind": "shallow donor"}, {"charges": "+1/0", "rests_on": "a hydrogen-like model with r²SCAN's band mass", "above_valence_band_eV": 3.33, "below_conduction_band_eV": 0.0, "kind": "shallow donor"}], "formation_energy_with_fermi_level_at_valence_band_top_eV": {"+3": -7.41, "+2": -4.09, "+1": -0.77, "0": 2.56}, "formation_energy_with_fermi_level_in_mid_gap_eV": -2.42, "growth_for_these_energies": {"favours_the_defect": "most", "chemical_potentials_from_elements_at_0_K_eV": {"B": -0.58}, "in_equilibrium_with": ["solid TiB₂ from the Materials Project", "solid SrB₂O₄ from the Materials Project", "solid Sr₃(BO₃)₂ from the Materials Project"]}}, "bader_charges": {"method": "Bader's partition of r²SCAN's density in our DFT code, on VASP's structures and spins, in units of e. They are usually much smaller than formal charges.", "by_the_cell's_charge": {"+3": {"guest": 2.36, "nearest_neighbours": [{"element": "O", "count": 3, "mean_charge": -1.53, "in_the_perfect_crystal": -1.32}]}}}, "second_code": {"method": "Our DFT code repeated the stable states in r²SCAN as single points on VASP's structures and spins, with its own PAW files and its own energies of the elements. It then searched each for a lower electronic state, with the spin free and the atoms held. The structures, the band edges, any change in a larger supercell and any hydrogen-like estimate are taken from the first calculation, so those aren't checked.", "formation_energy_from_the_elements_in_mid_gap": {"VASP_eV": -2.79, "dft_eV": -3.0, "difference_as_percent": -7.5}, "search_by_charge": {"+3": "It found no state more than 0.05 eV lower."}}}, "HSE06": {"method": {"name": "HSE06 supercell at one k-point, with the atoms relaxed from where r²SCAN left them after a search in PBEsol, and corrected for its size, with r²SCAN's changes of energy in a larger supercell of 130 atoms", "program": "Our DFT code, after the semilocal runs in VASP 6.6.1, with our own scripts for the search, the relaxations and the size correction", "known_error": "As it's run here, against 9 measured levels of interstitials (all in Si or Ge), this method was 0.13 eV off on average, or 12% of the gap (28% at worst), where guessing mid-gap is 26% off. Any that it didn't find in the gap (2) count as at its edge. That missed our pass mark, since it lacked over a fifth of the levels. It gave no value for 1 more. The tests of the method as it's run here weren't blind: the calculation, and our rules for which values count, were refined after results on those cases had been seen, though nothing was fitted to them."}, "values": {"host_band_gap_eV": 3.33, "stable_charges": [3, 2, 1, 0], "transition_levels": [{"charges": "+3/+2", "rests_on": "a hydrogen-like model with r²SCAN's band mass", "above_valence_band_eV": 3.33, "below_conduction_band_eV": 0.0, "kind": "shallow donor"}, {"charges": "+2/+1", "rests_on": "a hydrogen-like model with r²SCAN's band mass", "above_valence_band_eV": 3.33, "below_conduction_band_eV": 0.0, "kind": "shallow donor"}, {"charges": "+1/0", "rests_on": "a hydrogen-like model with r²SCAN's band mass", "above_valence_band_eV": 3.33, "below_conduction_band_eV": 0.0, "kind": "shallow donor"}]}}, "DD-RSH-CAM": {"method": {"name": "DD-RSH-CAM supercell at one k-point, with the atoms relaxed from where r²SCAN left them after a search in PBEsol, and corrected for its size, with r²SCAN's changes of energy in a larger supercell of 130 atoms", "program": "Our DFT code, after the semilocal runs in VASP 6.6.1, with our own scripts for the search, the relaxations and the size correction", "known_error": "As it's run here, against 9 measured levels of interstitials (all in Si or Ge), this method was 0.23 eV off on average, or 20% of the gap (54% at worst), and mostly too high, where guessing mid-gap is 26% off. Any that it didn't find in the gap (2) count as at its edge. That missed our pass mark, since it lacked over a fifth of the levels. It gave no value for 1 more. The tests of the method as it's run here weren't blind: the calculation, and our rules for which values count, were refined after results on those cases had been seen, though nothing was fitted to them."}, "values": {"host_band_gap_eV": 4.27, "stable_charges": [3, 2, 1, 0], "transition_levels": [{"charges": "+3/+2", "rests_on": "a hydrogen-like model with r²SCAN's band mass", "above_valence_band_eV": 4.27, "below_conduction_band_eV": 0.0, "kind": "shallow donor"}, {"charges": "+2/+1", "rests_on": "a hydrogen-like model with r²SCAN's band mass", "above_valence_band_eV": 4.27, "below_conduction_band_eV": 0.0, "kind": "shallow donor"}, {"charges": "+1/0", "rests_on": "a hydrogen-like model with r²SCAN's band mass", "above_valence_band_eV": 4.27, "below_conduction_band_eV": 0.0, "kind": "shallow donor"}]}}}, "agreement": "The functionals r²SCAN, HSE06 and DD-RSH-CAM agree that this defect can turn positive (a donor level), and that it is stable at a charge of +3, +2, +1 and 0. A level counts here however deep it is, and needn't dope the crystal. Of the levels that can be compared, (+3/+2) differs most: r²SCAN, HSE06 and DD-RSH-CAM make it shallow by the same hydrogen-like model, and differ by under 1% of the gap. These results aren't independent: the hybrids start from r²SCAN's structures and spins, or from each other's, and try no other charge, and r²SCAN takes HSE06's band edges.", "formation_energy_from_the_elements_in_mid_gap": {"about": "The guest comes from its element at 0 K, and any atom that it replaces returns to its own, so no compound limits their chemical potentials. The Fermi level is in the middle of HSE06's gap, and each method has its own lowest charge there. The elements have r²SCAN's structures and magnetic orders in each method, but for weak moments and moves worth under 0.05 eV, and any change that r²SCAN found in a larger supercell is added in each. Unless it's noted otherwise, the r²SCAN and rev-vdW-DF2 values are VASP's, shifted by our DFT code's difference from it on single points in r²SCAN. The HSE06 value comes from the same code and supercells as its levels, with no dispersion forces. The rev-vdW-DF2 value comes from single points in VASP on r²SCAN's structures and spins, at each charge within 0.5 eV of the lowest in r²SCAN. HSE06's and rev-vdW-DF2's formation energies haven't been checked against measurements. The shift of VASP's values is 0.21 eV downwards.", "r²SCAN": {"program": "VASP, shifted towards our DFT code", "charge": 3, "energy_eV": -3.0}, "HSE06": {"program": "our DFT code", "charge": 3, "energy_eV": -3.34, "by_charge_with_fermi_level_at_valence_band_top_eV": {"+3": -8.33}}, "rev-vdW-DF2": {"program": "VASP, shifted towards our DFT code", "charge": 3, "energy_eV": -2.76}, "agreement": {"on_the_sign": "they agree", "spread_eV": 0.58, "spread_as_percent_of_the_mean_size": 19}}, "explaining_quantities": {"about": "These are for the first supercell, and the charges that came out stable, except those whose energy is only an estimate. Each functional relaxes from the last one's structure, and stops once it's predicted to gain under 8 meV more (16 in r²SCAN, after its first step), so distances may be a few hundredths of an Å off its own minimum, or still the last one's. One k-point can split bonds that should be equal, by as much as 6% for a soft centre in a narrow gap, and so a splitting of that size doesn't show a real distortion. A guest's move off its site may be false too. Orbitals are Kohn–Sham ones at the supercell's one k-point, which misses the band edges, and count from that functional's own valence-band top with no correction for the cell's charge, so they aren't transition levels. The nearest atoms needn't all be bonded.", "host_band_edges_on_r²SCAN's_structure_with_the_mean_potentials_aligned": {"r²SCAN": {"valence_band_top_eV": 0.0, "conduction_band_bottom_eV": 2.24}, "HSE06": {"valence_band_top_eV": -0.7, "conduction_band_bottom_eV": 2.63}}, "r²SCAN": {"moments_and_shares": "within VASP's atomic spheres", "by_charge": {"+3": {"nearest_atoms_Å": {"O": [1.37, 1.38, 1.38], "Ti": [2.49]}, "largest_move_of_a_host_atom_Å": 0.76, "the_cell's_moment_μB": 0, "highest_filled_orbital": {"eV": -0.29, "percent_on_the_guest": 0}, "lowest_empty_orbital": {"eV": 2.59, "percent_on_the_guest": 0}}}}, "HSE06": {"moments_and_shares": "Hirshfeld's and Voronoi's, in our DFT code", "by_charge": {"+3": {"nearest_atoms_Å": {"O": [1.36, 1.37, 1.37], "Ti": [2.49]}, "largest_move_of_a_host_atom_Å": 0.77, "the_cell's_moment_μB": 0, "highest_filled_orbital": {"eV": -0.27, "percent_on_the_guest": 0}, "lowest_empty_orbital": {"eV": 3.78, "percent_on_the_guest": 0}}}}, "DD-RSH-CAM": {"moments_and_shares": "Hirshfeld's and Voronoi's, in our DFT code", "by_charge": {"+3": {"nearest_atoms_Å": {"O": [1.35, 1.36, 1.36], "Ti": [2.49]}, "largest_move_of_a_host_atom_Å": 0.78, "the_cell's_moment_μB": 0, "highest_filled_orbital": {"eV": -0.26, "percent_on_the_guest": 0}, "lowest_empty_orbital": {"eV": 4.74, "percent_on_the_guest": 0}}}}}, "structure": {"host": {"relaxed_in": "r²SCAN", "relaxed_by": "our DFT code", "cell": {"a": 3.907}, "sites": [["Sr", "1a", 0, 0, 0], ["Ti", "1b", 0.5, 0.5, 0.5], ["O", "3c", 0, 0.5, 0.5]], "starting_structure": "a measured one from the Crystallography Open Database"}, "defect_in_r²SCAN": {"supercell_vectors_Å": [[3.907, 7.813, 3.907], [3.907, 3.907, -7.813], [-3.907, 7.813, -3.907]], "the_16_nearest_atoms_from_the_guest_by_charge_Å": {"+3": [["O", 1.21, -0.01, -0.64], ["O", -0.01, 0.02, 1.38], ["O", -1.23, -0.01, -0.62], ["Ti", 2.11, 0.01, 1.33], ["Ti", -2.13, 0.01, 1.3], ["Sr", -0.05, 2.35, -0.89], ["Sr", -0.04, -2.34, -0.91], ["O", 1.91, -1.93, 1.17], ["O", 1.94, 1.93, 1.16], ["O", -1.98, -1.96, 1.16], ["O", -2.02, 1.93, 1.18], ["O", -0.02, -0.02, -3.06], ["Ti", 1.87, 0.0, -2.82], ["Ti", -1.92, -0.01, -2.83], ["Sr", 0.0, -1.95, 3.15], ["Sr", 0.0, 1.97, 3.15]]}}}, "notes": {"on all the methods": ["The perfect crystal gains by a distortion that a defect or a carrier set off in another calculation, so it is probably unstable at 0 K. These numbers count from the undistorted form, and a state whose cell has taken up that distortion comes out too low.", "Charges from +3 to −1 were calculated, in a supercell of 60 atoms whose images lie 9.6 Å apart. There, at one mean-value k-point, away from Γ, VASP relaxed 33 defect structures with PBEsol, and then, with r²SCAN, the best at each charge that the defect held. A relaxation stops, often at its first step in the second functional, once it is predicted to gain under 4 meV more in the first or 8 meV in the second (16 after its first step), and that gain is counted. One that runs out of steps may have up to 50 meV left. The size correction (after Kumagai and Oba) uses a static permittivity taken as over 200. In our DFT code's perturbation theory with r²SCAN a polar vibration is imaginary, at 91i cm⁻¹, so the crystal has no static permittivity of its own, and that vibration is taken as real and very soft. Of the structures in PBEsol, 12 began from random places, at a charge of +3. Where PBEsol left other forms near the best there, the lowest few were relaxed in r²SCAN too. Last, one in PBEsol began from the best structure of a nearby charge. That stage found no clearly lower state that is counted.", "Only its likeliest places and some random ones were calculated, so a lower one may have been missed.", "A guest that takes a host atom's site, and leaves that atom between the others, can count as this defect too, but the search often misses such forms. The values aren't compared with those of the two as separate defects, which may cost less.", "Only the nearest neighbours are listed, so longer bonds may be left out.", "Every value leaves out spin–orbit coupling, which in r²SCAN narrows the host's gap by 0.02 eV (1%).", "The host was relaxed with its symmetry kept. On a coarser k-mesh that both codes took, VASP's gap with the supercell's PAW files differs from our DFT code's in HSE06 by −0.077 eV (−2.3%), and in DD-RSH-CAM by −0.089 eV (−2.1%). The conduction-band bottom is set by our DFT code's gap, so depths below it from VASP's cells would change by as much against VASP's own.", "DD-RSH-CAM's share of exact exchange comes from the electronic permittivity in r²SCAN, and wasn't made self-consistent. Fitted to the screening in the random-phase approximation on r²SCAN's bands, its inverse range is 1.43 Å⁻¹.", "The search can still miss a lower structure. In 91 settled defects of a random sample, twelve further random starting structures at each charge that they held lowered the least energy at some Fermi level by over 0.1 eV in 11, in r²SCAN's first supercell. The median of those falls was 0.4 eV (17% of the gap), and the largest 1.9 eV. Counting unstable charges too, 27 of 424 states fell by over 0.1 eV. This record's values include no such further random structures.", "To scale any error here, 0.1 eV is 3% of this crystal's gap in HSE06. The tests and other runs of ours that the methods' notes cite mostly used earlier builds of the programs."], "on r²SCAN": ["Aligned by the mean electrostatic potential, HSE06's valence-band top lies 0.70 eV below r²SCAN's, and its conduction-band bottom 0.39 eV above r²SCAN's, whose gap is 2.24 eV with the supercell's settings. Unless it is said below, a deep level stays put while those edges move, so its depth changes by that edge's shift.", "With r²SCAN, VASP also relaxed the states that are stable or nearly so in a larger supercell, of 130 atoms whose images lie 12.4 Å apart, and corrected them likewise. That changed their energies by −0.20 eV at +3. The results include those changes, while the structures are the first cell's. Any other charge takes the change of the nearest one that was repeated. Counting from the valence-band top, the first cell alone gave (+3/+2) shallow, under 0.01 eV from the conduction-band bottom by a hydrogen-like model; (+2/+1) shallow, under 0.01 eV from the conduction-band bottom by a hydrogen-like model; (+1/0) shallow, under 0.01 eV from the conduction-band bottom by a hydrogen-like model. A still larger cell might move the formation energy by up to as much again, either way.", "The level (+3/+2) is shallow: no deeper state of its electron was found by a search that began in PBEsol, and a hydrogen-like model with a calculated band mass of 0.89 free-electron masses binds it by under 0.01 eV. The level (+2/+1) is shallow: no deeper state of its electron was found by a search that began in PBEsol, and a hydrogen-like model with a calculated band mass of 0.89 free-electron masses binds it by under 0.01 eV. The level (+1/0) is shallow: no deeper state of its electron was found by a search that began in PBEsol, and a hydrogen-like model with a calculated band mass of 0.89 free-electron masses binds it by under 0.01 eV.", "At a charge of +3, it has 3 O at 1.38 Å, and 2 O atoms have moved 0.7 to 0.8 Å towards it.", "From its element at 0 K, whatever else that would form, it costs 0.58 eV less.", "With the Fermi level at the valence-band top, the formation energy is 8.34 eV at a charge of −1. By these runs that charge is never stable, and in a larger cell the defect may not keep it.", "O₂ is taken as no richer than at 1000 K and 1 bar, and all else is at 0 K. With the Fermi level less than 2.47 eV above the valence-band top its energy is below zero, so it would form until it had pushed the Fermi level back.", "In such a compound of Ti, HSE06's gap may be too wide as well as too narrow, and the levels' depths err with it. The edges' error also passes into the formation energies of charged states, and of those with a shallow or localised carrier.", "The chemical potentials rest on energies at 0 K in r²SCAN, by our DFT code, of the elements, the host and any competing phases, each relaxed within its symmetry and searched for lower magnetic states in small cells. Those phases were picked from lists of known and predicted crystals by earlier calculations and learned potentials' estimates, so one may have been missed. Unmeasured cells that seem to be only the host with a little of the guest weren't counted."], "on HSE06": ["Our DFT code then relaxed the perfect cell and five of the defect's structures in HSE06, on the same lattice. The perfect cell's atoms hardly moved. The valence-band top is the perfect cell's highest level, moved by HSE06's step from its k-point to the true top, and the gap of 3.3 eV is HSE06's by our DFT code.", "At each structure's end our DFT code searched for a lower electronic state, with the net spin free. The atoms were held in that search, so it can miss a state that is lower only once they have moved. For the states that count it found none more than 0.03 eV lower.", "With r²SCAN, VASP also relaxed the states that are stable or nearly so in a larger supercell, of 130 atoms whose images lie 12.4 Å apart, and corrected them likewise. That changed their energies by −0.20 eV at +3. HSE06 wasn't run in that cell, and its energies at those charges are given the same changes. Any other charge takes the change of the nearest one that was repeated.", "As the Fermi level rises through the gap, the defect's charge goes from +3 to +2, then +1, then 0. (+3/+2) is shallow: no deeper state of its electron was found, and a hydrogen-like model with a calculated band mass of 0.89 free-electron masses binds it by under 0.01 eV. (+2/+1) is shallow: no deeper state of its electron was found, and a hydrogen-like model with a calculated band mass of 0.89 free-electron masses binds it by under 0.01 eV. (+1/0) is shallow: no deeper state of its electron was found, and a hydrogen-like model with a calculated band mass of 0.89 free-electron masses binds it by under 0.01 eV. No negative state was found to be stable in the gap.", "Counting from the valence-band top, the study from r²SCAN's energies, in the same gap, has (+3/+2) shallow, under 0.01 eV from the conduction-band bottom by a hydrogen-like model; (+2/+1) shallow, under 0.01 eV from the conduction-band bottom by a hydrogen-like model; (+1/0) shallow, under 0.01 eV from the conduction-band bottom by a hydrogen-like model.", "At a charge of +3, it has 3 O at 1.37 Å, and 2 O atoms have moved 0.7 to 0.8 Å towards it.", "In HSE06 some of the charge is in a band at a charge of +2, so that state is left out.", "The defect's own relaxation in HSE06 gained 0.07 eV at +3, 0.10 eV at +1, 0.06 eV at 0 and 0.06 eV at −1.", "These further numbers aren't settled. A state at a charge of +2 isn't counted, since some of the charge is in a band. If it is counted, then by HSE06's own states, at +3, +2, +1, 0 and −1, (+3/+2) lies 0.40 eV inside the conduction band. The energy of so spread an electron depends on the cell. At its one k-point, the perfect crystal's lowest empty level lies 0.43 eV above the conduction-band bottom, and the electron gains up to 0.18 eV by exchange with itself.", "A shallow level's depth isn't the hybrid's own, since the model takes the mass and permittivity that the study in r²SCAN used. In such a compound of Ti, HSE06's gap may be too wide as well as too narrow, and the levels' depths err with it."], "on DD-RSH-CAM": ["Our DFT code then relaxed the perfect cell and five of the defect's structures in DD-RSH-CAM, on the same lattice. The perfect cell's atoms hardly moved. The valence-band top is the perfect cell's highest level, moved by DD-RSH-CAM's step from its k-point to the true top, and the gap of 4.3 eV is DD-RSH-CAM's by our DFT code. DD-RSH-CAM's share of exact exchange falls from 100% at short range to 18% at long range, which is the inverse of the crystal's electronic permittivity, and is half way between at 0.3 Å. Where a band edge is made of d levels whose shell isn't full, DD-RSH-CAM's gap can be far too wide: by 1 to 3 eV in the monoxides from MnO to NiO (Liu et al., 2020, J. Phys.: Condens. Matter 32, 015502). In our tests it is 0.7 eV too wide in TiO₂, whose shell is empty, and in LiCoO₂, whose cobalt has no moment, it is 6.5 eV where HSE06 gives 4.2.", "At each structure's end our DFT code searched for a lower electronic state, with the net spin free. The atoms were held in that search, so it can miss a state that is lower only once they have moved. At a charge of −1 the state that counts is that search's, with opposed moments and no net spin, and lies 0.09 eV below the state with no net spin from which the search began, which is part of its gain on relaxing.", "With r²SCAN, VASP also relaxed the states that are stable or nearly so in a larger supercell, of 130 atoms whose images lie 12.4 Å apart, and corrected them likewise. That changed their energies by −0.20 eV at +3. DD-RSH-CAM wasn't run in that cell, and its energies at those charges are given the same changes. Any other charge takes the change of the nearest one that was repeated.", "As the Fermi level rises through the gap, the defect's charge goes from +3 to +2, then +1, then 0. (+3/+2) is shallow: no deeper state of its electron was found, and a hydrogen-like model with a calculated band mass of 0.89 free-electron masses binds it by under 0.01 eV. (+2/+1) is shallow: no deeper state of its electron was found, and a hydrogen-like model with a calculated band mass of 0.89 free-electron masses binds it by under 0.01 eV. (+1/0) is shallow: no deeper state of its electron was found, and a hydrogen-like model with a calculated band mass of 0.89 free-electron masses binds it by under 0.01 eV. No negative state was found to be stable in the gap (though the crossing (+3/−1) lies only 0.34 eV inside the conduction band).", "Counting from the valence-band top, the study from r²SCAN's energies, in HSE06's gap of 3.3 eV, has (+3/+2) shallow, under 0.01 eV from the conduction-band bottom by a hydrogen-like model; (+2/+1) shallow, under 0.01 eV from the conduction-band bottom by a hydrogen-like model; (+1/0) shallow, under 0.01 eV from the conduction-band bottom by a hydrogen-like model.", "At a charge of +3, it has 3 O at 1.36 Å, and 2 O atoms have moved 0.8 Å towards it.", "The defect's own relaxation in DD-RSH-CAM gained 0.14 eV at +3, 0.49 eV at +2, 0.18 eV at +1, 0.18 eV at 0 and 0.21 eV at −1.", "A shallow level's depth isn't the hybrid's own, since the model takes the mass and permittivity that the study in r²SCAN used."]}, "run_times": ["HSE06 single point, with a search for lower states, in our DFT code (60 atoms): 207 s on 8 vCPUs (AMD EPYC).", "HSE06 relaxation, with a search for lower states, in our DFT code, 6 runs (60 to 61 atoms): 86 to 1,174 s each on 8 vCPUs (AMD EPYC).", "HSE06 band edges of the host in our DFT code (5 atoms): 6 s on 16 vCPUs (AMD EPYC).", "DD-RSH-CAM single point, with a search for lower states, in our DFT code (60 atoms): 386 s on 8 vCPUs (AMD EPYC).", "DD-RSH-CAM relaxation, with a search for lower states, in our DFT code, 7 runs (60 to 61 atoms): 120 to 5,175 s each on 8 vCPUs (AMD EPYC, Intel Xeon).", "DD-RSH-CAM band edges of the host in our DFT code (5 atoms): 7 s on 16 vCPUs (AMD EPYC).", "HSE06 single point of a reference in our DFT code (12 atoms): 20 s on 8 vCPUs (AMD EPYC).", "r²SCAN single point, with a search for lower states, in our DFT code, 2 runs (60 to 61 atoms): 43 to 54 s each on 8 vCPUs (AMD EPYC, Intel Xeon).", "r²SCAN single point of a reference in our DFT code (12 atoms): 4 s on 8 vCPUs (AMD EPYC)."]}